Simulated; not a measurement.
{"formula": "CsMgInAs2", "space_group": "C2/m", "property": "relaxed structure and formation energy", "method": {"name": "r²SCAN+rVV10", "program": "dft"}, "notes": ["A learned potential took the relaxation's first steps, and DFT finished it. No distortion of lower symmetry was looked for, except any that an order of spins or orbitals brings, so the crystal may be unstable against one.", "The hull is built from a list of measured and predicted phases of these elements, in the same method. Most of those were relaxed by a learned potential and then loosely by DFT, which in a few left the potential's cell as it was.", "A label such as As1 counts that element's sites, in the structure's order.", "The formation energy is relative to bcc Cs, hcp Mg, fcc In and grey As.", "Our list of phases has no other structure of this formula, so none was compared."], "caution": "Some of these results are doubtful; see the notes after them.", "values": {"formation_energy_eV_per_atom": -0.664, "energy_above_hull_meV_per_atom": 0, "cohesive_energy_eV_per_atom": 2.94, "band_gap_eV": 1.07, "gap_is_direct": false, "least_direct_gap_eV": 1.08, "density_g_per_cm3": 4.39, "volume_Å3_per_atom": 31.92, "magnetic_order": "none", "dimensions_of_bonding": 3, "is_polar": false, "nearest_neighbours_Å": {"Mg–As": 2.62, "In–As": 2.65, "Cs–As": 3.66}, "neighbours": {"Cs": "6 As at 3.66 to 3.94 Å [distorted CsAs₆ trigonal prism]", "Mg": "4 As (2 at 2.62 and 2 at 2.67 Å) and 2 In at 3.18 Å [MgAs₄ tetrahedron, angles 101 to 117°]", "In": "4 As (1 at 2.65, 2 at 2.67 and 1 at 2.84 Å) and 2 Mg at 3.18 Å [InAs₄, with angles of 94, 104, 111 and 119°]", "As1": "1 Mg at 2.67 Å, 2 In at 2.67 Å and 4 Cs (1 at 3.66, 2 at 3.85 and 1 at 3.94 Å)", "As2": "3 Mg (2 at 2.62 and 1 at 2.67 Å), 2 In at 2.65 and 2.84 Å and 2 Cs at 3.73 Å"}, "shortest_distances_of_other_pairs_Å": {"Mg–Mg": 3.35, "In–In": 3.74}, "lowest_mixture_of_other_formulas": [{"formula": "CsMgAs", "space_group": "P4/nmm", "share_of_atoms": 0.6, "formation_energy_eV_per_atom": -0.858, "structure_is_by_analogy": true}, {"formula": "InAs", "space_group": "F-43m", "share_of_atoms": 0.4, "formation_energy_eV_per_atom": -0.36, "structure_is_from": "the Materials Project"}], "energy_above_that_mixture_meV_per_atom": -5}, "structure": {"cell": {"a": 14.066, "b": 4.417, "c": 10.387, "beta": 98.34}, "sites": [["Cs", "4i", 0.1503, 0, 0.1548], ["Mg", "4i", 0.1816, 0, 0.5661], ["In", "4i", 0.4484, 0, 0.3238], ["As", "4i", 0.1232, 0, 0.7991], ["As", "4i", 0.3707, 0, 0.5612]], "relaxed_in": "r²SCAN+rVV10", "before_relaxation": {"source": "a calculated one from the Alexandria database", "space_group": "C2/m", "cell": {"a": 14.301, "b": 4.485, "c": 10.538, "beta": 98.19}, "sites": [["Cs", "4i", 0.1507, 0, 0.1569], ["Mg", "4i", 0.181, 0, 0.5664], ["In", "4i", 0.4486, 0, 0.3247], ["As", "4i", 0.1225, 0, 0.7986], ["As", "4i", 0.3702, 0, 0.5609]]}}, "notes_on_the_results": {"notes": ["In a separate calculation of its elastic constants at 0 K, a strain lowered the structure's energy, so it came out mechanically unstable. These values are for it undistorted.", "Through its 4 As, Mg shares edges with 2 Mg and 2 In, and corners with 2 Mg (Mg–As–Mg 115°) and 4 In. Through its 4 As, In shares edges with 2 Mg and 1 In, and corners with 4 Mg and 2 In (In–As–In 111°). That count leaves out Cs.", "The relaxed crystal is itself among the listed phases, one from Alexandria.", "No moments survive from a start with parallel spins.", "The band gap is indirect, from the zone-boundary point k = (0, 0, 0.5) to Γ. The least direct gap lies at Γ. Here k is in the reciprocal axes of the conventional cell.", "At its size, the gap in r²SCAN+rVV10 is typically 20 to 40% too narrow, by our tests, and can be under half the real one."], "on_the_method": {"known_error": "On compounds with a large volume per atom in our tests, it missed measured formation enthalpies by 0.06 eV per atom and volumes by 1.7% on average. Its competing phases and elements may have used any of our builds. Put on one zero, their energies agreed within 0.13 meV per atom in nine of ten, but about one magnetic run in fifty ended in another state."}}, "run_times": {"relaxation_and_ground_state": ["The learned potential PET-MAD, first guess at the structure, which DFT may not use (10 atoms): 14 s on 4 vCPUs (AMD EPYC).", "r²SCAN+rVV10 single point (10 atoms, 30 k-points, spin-polarised): 21 s on 4 vCPUs (Intel Xeon).", "r²SCAN+rVV10 single point (10 atoms, 120 k-points): 5 s on 16 vCPUs (AMD EPYC).", "r²SCAN+rVV10 relaxation (10 atoms, 30 k-points, 6 steps): 7 s on 16 vCPUs (AMD EPYC).", "r²SCAN+rVV10 single point with band energies (10 atoms, 30 k-points, bands at 77 k-points): 8 s on 16 vCPUs (AMD EPYC).", "r²SCAN+rVV10 single point with band energies (10 atoms, 30 k-points, bands at 20 k-points): 16 s on 4 vCPUs (Intel Xeon).", "Together these used 8.7 vCPU-minutes."]}}